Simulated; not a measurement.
{"formula": "YbIr2Si2", "space_group": "I4/mmm", "property": "electric field gradients and quadrupole couplings", "method": {"name": "r²SCAN", "program": "dft", "known_error": "These runs use the DFT code's usual PAW data, as the ground state did."}, "notes": ["The gradients are for atoms at rest. Vzz is the tensor's principal value of largest size. A coupling is the size of eQVzz/h, for the isotope's tabulated quadrupole moment Q (Stone, IAEA, INDC(NDS)-0833, 2021).", "Spin–orbit coupling is left out, which can move the gradients at and beside Yb and Ir. In our tests it moved some heavy elements' by next to nothing, and Bi's in Bi₂Se₃ by over half.", "The gradients are those of the magnetic state, whose order, uneven filling of the orbitals or slight distortion can give a site a gradient or an asymmetry that the structure's symmetry forbids. Where it makes a site's atoms differ, the largest is given. An NQR line leaves out the hyperfine field of that order, which would split it.", "The remaining notes are on the crystal's structure and ground state.", "r²SCAN binds trivalent Yb too weakly, by about 0.6 eV for each Yb atom beyond its usual error, and divalent YbCl₂ by 0.4, in our tests against measurement. It also puts Yb's filled 4f levels too high, which narrows the gap of a compound of divalent Yb or closes it."], "caution": "Some of these results are doubtful; see the notes after them.", "structure": {"cell": {"a": 4.064, "c": 9.895}, "sites": [["Yb", "2a", 0, 0, 0], ["Ir", "4d", 0, 0.5, 0.25], ["Si", "4e", 0, 0, 0.3767]], "relaxed_in": "r²SCAN", "starting_structure": "a calculated one from the Open Quantum Materials Database"}, "values": {"sites": {"Yb": {"Vzz_1e21_V_per_m2": null}, "Ir": {"Vzz_1e21_V_per_m2": 0.71, "asymmetry": 0.0, "Vzz_axis": "along c", "isotope": "191Ir", "quadrupole_coupling_size_MHz": 14.0, "highest_NQR_line_MHz": 6.98}, "Si": {"Vzz_1e21_V_per_m2": 0.42, "asymmetry": 0.0}}}, "ground_state": {"method": "r²SCAN", "program": "dft", "energy_above_hull_meV_per_atom": 0, "magnetic_order": "ferromagnetic", "kind_of_order_is_decided_in_this_method": false}, "notes_on_the_results": {"notes": ["In 10²¹ V/m², Vzz comes out as −11.4 (asymmetry 0.00) at Yb. That isn't given as a value, since the f shell may be partly filled, and this calculation can't be relied on for which of its orbitals are filled.", "At Ir, a coarser mesh of k-points changes the gradient by 8%.", "By Löwdin's projections in the DFT code, Ir's d orbitals hold 8.08 electrons, and dxy + dx²−y² − (dxz + dyz)/2 − dz² is −0.15, with z along the axis of Vzz. These counts move charge from anions to cations, so they compare only between sites with like neighbours, and to about 0.03 electron. A positive imbalance makes Vzz more positive, but uneven p orbitals, which aren't counted, often outweigh it.", "The gradient at Ir is less sure than the known error says.", "At Si, a coarser mesh of k-points may change the gradient by up to a quarter, or by 0.04 × 10²¹ V/m² where it is small.", "The remaining notes are on the crystal's structure and ground state.", "Learned potentials relaxed some other structures of this formula and put them higher, and DFT didn't calculate them, so one may still be lower.", "The magnetic order is undecided, since the lowest states are too close to rank with confidence. DFT often gives a metal weak moments that the real one lacks, so this one's may not be real.", "Spin–orbit coupling takes the ground state's density of states at the Fermi level from 0.62 to 1.07 per eV per atom. So large a change may come from a sharp peak, and is then unreliable.", "Spin–orbit coupling takes the ground state's largest spin moment from 0.26 to 0.16 μB."]}, "run_times": {"this_property": ["r²SCAN single point with electric field gradients (5 atoms, 4,800 k-points, spin-polarised): 81 s on 4 vCPUs (Intel Xeon).", "r²SCAN single point with electric field gradients on a coarser k-mesh as a check (5 atoms, 2,304 k-points, spin-polarised): 2.0 min on 4 vCPUs (Intel Xeon).", "r²SCAN single point (5 atoms, 1,152 k-points, spin-polarised): 65 s on 4 vCPUs (Intel Xeon).", "Together these used 18 vCPU-minutes."]}}